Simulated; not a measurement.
{"formula": "GaSiO3", "space_group": "P-31m", "property": "quasiparticle band gap", "method": {"name": "G₀W₀ from r²SCAN, without phonons or spin–orbit coupling, but for the values that name the coupling", "program": "dft", "known_error": "In our tests on 25 oxides such as SnO₂, CaO and LaAlO₃, G₀W₀ from r²SCAN missed 12 measured band gaps by 0.4 eV on average, either way, and lay 0.3 above 13 edges of absorption."}, "notes": ["Those differ slightly, which adds to the error of any difference between the runs, and can by itself fail a check.", "For the gap with spin–orbit coupling, each band edge is moved as the coupling moves it in r²SCAN.", "Excitons absorb light below this gap: by some tens of meV in a covalent semiconductor, by up to several tenths of an eV in an oxide, and by 1 to 4 eV where molecular ions or separate groups, such as NO₂⁻ or VO₄³⁻, hold them.", "The DFT code gives the quasiparticle levels, and our own scripts extrapolate them in plane waves and k-points and interpolate them onto a denser mesh of k-points."], "structure": {"cell": {"a": 4.656, "c": 6.083}, "sites": [["Ga", "2e", 0, 0, 0.3036], ["Si", "2c", "1/3", "2/3", 0], ["O", "6k", 0.3648, 0, 0.16]], "relaxed_in": "r²SCAN", "starting_structure": "a calculated one from the Alexandria database"}, "values": {"band_gap_eV": 6.63, "gap_type": "direct", "valence_top_at": "A", "conduction_bottom_at": "A", "least_direct_gap_eV": 6.63, "numerical_error_eV": 0.11, "quasiparticle_weight_at_valence_top": 0.82, "quasiparticle_weight_at_conduction_bottom": 0.84, "gap_between_the_same_states_in_r²SCAN_eV": 4.58, "gap_between_the_same_states_with_bare_exchange_eV": 13.1, "band_gap_with_spin_orbit_eV": 6.63, "least_direct_gap_with_spin_orbit_eV": 6.63}, "ground_state": {"method": "r²SCAN", "program": "dft", "energy_above_hull_meV_per_atom": 59, "band_gap_eV": 4.58, "magnetic_order": "none"}, "notes_on_the_results": {"notes": ["On 64 k-points, with the screening and the empty bands cut off at 100 eV, G₀W₀'s gap is an unconverged 6.56 eV. Extrapolating the mesh, from 24 and 64 points, changes that by −0.02 eV. Extrapolating the basis, by runs with harder PAW files and cutoffs of up to 400 eV on a coarser mesh, and by a remainder that is fitted to higher cutoffs in small cells, changes it by +0.09 eV. The numerical error is about ±0.11 eV, mostly from carrying the basis's effect from the coarser mesh to the edge states.", "Spin–orbit coupling changes r²SCAN's gap by under 0.02 eV."]}, "run_times": {"this_property": ["G₀W₀@r²SCAN quasiparticle energies with their ground state, 3 runs (10 atoms, 294 bands, 100 eV screening cutoff): from 6 s (24 k-points) to 11 s (4×4×4 k-mesh) on 4 vCPUs (AMD EPYC), summing to 23 s.", "G₀W₀@r²SCAN quasiparticle energies with their ground state, 2 runs (10 atoms, 3 k-points): 27 s (593 bands, 165 eV screening cutoff) and 56 s (1,130 bands, 260 eV screening cutoff) on 4 vCPUs (AMD EPYC).", "G₀W₀@r²SCAN quasiparticle energies with their ground state (10 atoms, 3 k-points, 2,117 bands, 400 eV screening cutoff): 2.0 min on 16 vCPUs (AMD EPYC).", "r²SCAN single point with band energies (10 atoms, 81 k-points, bands at 13 k-points): 5 s on 4 vCPUs (Intel Xeon Platinum 8488C).", "r²SCAN+SOC single point with band energies (10 atoms, 81 k-points, with a search for the band edges over many further k-points): 24 s on 4 vCPUs (Intel Xeon Platinum 8375C).", "Together these used 41 vCPU-minutes."]}}